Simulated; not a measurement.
{"formula": "Gd4BC2Br3", "space_group": "P2_1/m", "property": "magnetic moments under pressure", "method": {"name": "r²SCAN, from cells of slightly less and more volume with the shape and atoms relaxed, at 0 K", "program": "dft", "known_error": "In our tests of r²SCAN on three strongly magnetic metals, the net moment's fall with pressure was within 12% of the measured one in two of them, but three times too small in YFe₂, and in 29 crystals whose d ln m/d ln V was 1 or more, another meta-GGA found no magnetic order in half, and typically differed by a factor of two in the rest."}, "notes": ["The remaining notes are on the crystal's structure and ground state.", "r²SCAN can choose the wrong magnetic order in a metal."], "caution": "Some of these results are doubtful; see the notes after them.", "structure": {"cell": {"a": 9.671, "b": 3.69, "c": 12.524, "beta": 106.62}, "sites": [["Gd", "2e", 0.0424, 0.25, 0.1937], ["Gd", "2e", 0.2156, 0.25, 0.733], ["Gd", "2e", 0.7438, 0.25, 0.9802], ["Gd", "2e", 0.8751, 0.25, 0.5404], ["B", "2e", 0.036, 0.25, 0.9796], ["C", "2e", 0.128, 0.25, 0.8947], ["C", "2e", 0.9502, 0.25, 0.3653], ["Br", "2e", 0.3613, 0.25, 0.5561], ["Br", "2e", 0.5342, 0.25, 0.1324], ["Br", "2e", 0.7152, 0.25, 0.7285]], "relaxed_in": "r²SCAN", "starting_structure": "a measured one from the Crystallography Open Database"}, "values": {"log_moment_slope_with_log_volume": 0.04, "hydrostatic_bulk_modulus_GPa": 58.4}, "ground_state": {"method": "r²SCAN", "program": "dft", "energy_above_hull_meV_per_atom": 0, "magnetic_order": "ferromagnetic", "kind_of_order_is_decided_in_this_method": false}, "notes_on_the_results": {"notes": ["With 2% less and more volume (steps of 0.02 in ln V), and the shape and atoms relaxed, in the same magnetic order, the pressure changes by +1.24 and −1.09 GPa, which is a bulk modulus of 58.4 GPa. Each 1% of volume changes a by 0.47%, b by 0.28% and c by 0.27%, and the angles too.", "The integral of the spin density's size, which is 2.95 μB per atom, changes by −0.08% when squeezed and by +0.06% when stretched, so d ln m/d ln V is 0.04. The net moment changes by −0.021 and +0.015 μB per formula unit.", "Its elastic constants didn't settle whether the structure is mechanically stable, and these results are for it with its symmetry kept.", "The remaining notes are on the crystal's structure and ground state.", "The magnetic order is undecided, since the lowest states are too close to rank with confidence."]}, "run_times": {"this_property": ["r²SCAN relaxation in a fixed cell, 7 runs (20 atoms, 200 k-points, spin-polarised): from 2.5 min (4 steps) to 5.2 min (5 steps) on 16 vCPUs (Intel Xeon), summing to 28 min."]}}